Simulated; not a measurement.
{"case": "Ga in place of Ge at the interface of NiGe(001) on Ge(001)", "method": "The results below are calculated by density functional theory, and not measured. Each follows the name of its functional. The learned potential PET-MAD relaxed 308 starting structures. From its lowest and displacements of the best, r²SCAN in our DFT code (PAW, 500 eV, Gaussian smearing of 0.1 eV) relaxed 29 to 0.02 eV/Å on a shifted 3×2 k-mesh, and gave the listed sites' values on 5×4. The slab has a dipole correction. Its two ends are held, at the distance that PET-MAD's relaxation or else the clean cell gave, unless r²SCAN's stress across it was over 0.3 GPa and so reset that. HSE06, also in our DFT code, ran on the whole cell at r²SCAN's structures. Its value is its difference from r²SCAN on 2×2, added to r²SCAN's. Taking that on 2×2 with another shift instead moves the energies and shifts that are given by up to 0.05 eV. For 5 of HSE06's sites our DFT code warned that a state with a gap or unpaired electrons might lie lower, which wasn't pursued. Band edges are the bulk crystal's in the same functional, placed in the cell by the potential at its atoms. A site has spin only where a moment is given. Nothing has spin–orbit coupling.", "check_against_measurements": "This method failed its check against measurements: r²SCAN missed 14 segregation and partition energies at silicides and germanides by 0.46 eV (root mean square), against 0.28 eV for guessing zero, though nearly all of those rest on one study each and about half weren't at equilibrium. Its shifts at the lowest site missed 22 measured changes in the effective barrier, mostly at unknown densities of dopant, by 0.26 eV, against 0.29 eV for guessing no change, and had the right sign for only 11 of the 15 that were 0.1 eV or more. No measurement tested the segregation energy from the semiconductor's interior, which site is lowest, the barriers themselves, or any value in HSE06 or at the lower density.", "numerical_checks": "In 24 cases at contacts, r²SCAN single points in VASP came within 0.08 eV of our DFT code's for one segregation energy each and any shift, and a finer k-mesh moved those by up to 0.04 eV. A longer search found no lower site for that energy but for a form of Se in Si that only a dense sheet can take. A slab thinner by a fifth moved four dopants' energies at one contact by up to 0.07 eV from the semiconductor's interior and 0.13 eV from the metal's.", "limits": "This is one ordered interface at 0 K, with one dopant atom in each cell. It has no steps, dislocations, vacancies, clusters or second phases, which can dominate a real sample, and nothing tests whether so much of the dopant would dissolve.", "interface": "Calculated figures here are r²SCAN's, unless another method is named. NiGe (MnP type, space group Pnma, with a = 5.31, b = 3.45 and c = 5.80 Å before straining) is laid with its (001) face on Ge(001), and its [2 1 0] direction along the semiconductor's [0 1 0]. The semiconductor has r²SCAN's own lattice, and the contact is strained to fit it, by +1.7% along that direction and +3.8% across it, with a shear strain of 0.8%. That leaves it under a mean tension of 3.8 GPa, which a relaxed film lacks. That stress lowers a dopant's energy inside the contact by about 0.12 eV for each 5 Å³ that it adds, and does the opposite for one that shrinks the crystal. This orientation was picked because it fits a small cell, and needn't be the one in which a real film grows. The Ge ends in a plane of 5 Ge (a whole one has 6), with 1 bond between those atoms. The next plane has 1 Ni, and the one over it 1 Ge. At the interface, 1 Ni lies off the contact's own sites, and is counted with it. The bonds from the semiconductor to the contact, up to 1.2 times the sum of the covalent radii, are 7 Ge–Ni of 2.35 to 2.53 Å and 5 Ge–Ge of 2.43 to 2.80 Å. The slab has 30 Å of the semiconductor under 17 Å of the contact. The contact's far face is held on the strained crystal's sites, and is bare. Hydrogen closes every bond of the semiconductor's far face. In r²SCAN the Fermi level lies in or close to the valence band, so carriers bend the bands, by 0.06 eV between a depth of 8 Å and where the barrier is read. A test of whether the clean slab would keep a magnetic moment gave no result. The learned potential PET-MAD searched over where each crystal ends and how the two lie, with single atoms of Ni and Ge added or removed, and r²SCAN relaxed 10 of its lowest structures. The lowest of those was taken. Short anneals with that potential then found no lower arrangement of the same atoms. The search may have missed a lower structure, and kept only abrupt ones, so any mixing or further reaction of the two crystals is left out. The structure wasn't compared with a measured one.", "definitions": "The segregation energy is that of the cell with Ga on the lowest site found at the interface, less that with it on the lowest found in one side's interior, both in place of Ge. It is negative where the dopant prefers the interface, which reaches from about 3.7 Å under the boundary to 3.6 Å over it. The boundary is the height at which Ge, below, meets NiGe. The energies in sites count from that lowest site at the interface. Every cell is neutral and has one dopant, so in an interior too the dopants form a sheet. Its carriers can pass to the other side, 1 to 2 nm away, so that reference isn't a bulk crystal's at a set Fermi level. The shift is the doped cell's barrier for electrons less the clean cell's, from the electrostatic potential at the deep atoms of each side, so that it includes any band bending in the first 1 to 2 nm. The barrier for holes changes by as much the other way. A barrier lies between the Fermi level and a band edge of bulk Ge, and is negative where the Fermi level is in that band. Ga was also tried in place of Ni or as an interstitial, with DFT only where the potential put that near the lowest. Sites that replace different atoms are compared at the chemical potentials that the crystals Ge and NiGe set.", "warnings": ["HSE06 had a coarse k-mesh here, on which other contacts' shifts were up to about 0.1 eV off.", "In r²SCAN the fit leaves NiGe under a mean tension of 3.8 GPa, which can move a misfitting dopant's energy there by tenths of an eV from a relaxed film's.", "There is no value at a lower density, so how far the results are from a lone dopant's is untested.", "Some of these results are doubtful; see the notes after them."], "dopant_density_in_1e14_per_cm2": 1.03, "segregation_energy_eV": {"from the interior of Ge": {"r2SCAN": -0.55, "HSE06": -0.77}, "from the interior of NiGe": {"r2SCAN": -0.21, "HSE06": -0.29}}, "electron_barrier_shift_eV": {"r2SCAN": -0.01, "HSE06": -0.03}, "lowest_site_at_the_interface": {"relaxed_in": "r2SCAN", "place": "the second atomic layer of NiGe", "sort": "in place of Ge", "height_over_the_boundary_A": 0.4, "neighbours": "3 Ni at 2.26 to 2.43 Å and 1 Ge at 2.46 Å", "replaces_atom": 126}, "partition_energy_eV": {"inside NiGe less inside Ge": {"r2SCAN": -0.33, "HSE06": -0.48}}, "barriers_eV": {"r2SCAN": {"clean": {"for electrons": 0.38, "for holes": -0.03}, "doped": {"for electrons": 0.37, "for holes": -0.02}}, "HSE06": {"clean": {"for electrons": 0.73, "for holes": 0.01}, "doped": {"for electrons": 0.7, "for holes": 0.04}}}, "sites": [{"relaxed_in": "r2SCAN", "place": "the interior of Ge", "sort": "in place of Ge", "height_over_the_boundary_A": -15.8, "neighbours": "4 Ge at 2.43 to 2.44 Å", "replaces_atom": 58, "counts_as_the_interface": false, "energy_eV": {"r2SCAN": 0.55, "HSE06": 0.77}, "raises_the_upper_ends_levels_against_the_lowers_by_eV": {"r2SCAN": -0.17}}, {"relaxed_in": "r2SCAN", "place": "the seventh atomic layer of Ge", "sort": "in place of Ge", "height_over_the_boundary_A": -8.6, "neighbours": "4 Ge at 2.43 to 2.44 Å", "replaces_atom": 90, "counts_as_the_interface": false, "energy_eV": {"r2SCAN": 0.51}}, {"relaxed_in": "r2SCAN", "place": "the third atomic layer of Ge", "sort": "in place of Ge", "height_over_the_boundary_A": -2.8, "neighbours": "4 Ge at 2.46 to 2.56 Å", "replaces_atom": 112, "counts_as_the_interface": true, "energy_eV": {"r2SCAN": 0.3, "HSE06": 0.41}, "electron_barrier_shift_eV": {"r2SCAN": 0.03, "HSE06": 0.06}}, {"relaxed_in": "r2SCAN", "place": "the first atomic layer of Ge", "sort": "in place of Ge", "height_over_the_boundary_A": 0.1, "neighbours": "1 Ni at 2.44 Å and 3 Ge at 2.46 to 2.81 Å", "replaces_atom": 132, "counts_as_the_interface": true, "energy_eV": {"r2SCAN": 0.24}, "electron_barrier_shift_eV": {"r2SCAN": 0.01}}, {"relaxed_in": "r2SCAN", "place": "the second atomic layer of NiGe", "sort": "in place of Ge", "height_over_the_boundary_A": 0.4, "neighbours": "3 Ni at 2.26 to 2.43 Å and 1 Ge at 2.46 Å", "replaces_atom": 126, "counts_as_the_interface": true, "energy_eV": {"r2SCAN": 0.0, "HSE06": 0.0}, "electron_barrier_shift_eV": {"r2SCAN": -0.01, "HSE06": -0.03}}, {"relaxed_in": "r2SCAN", "place": "the third atomic layer of NiGe", "sort": "in place of Ge", "height_over_the_boundary_A": 1.4, "neighbours": "5 Ni at 2.38 to 2.54 Å", "replaces_atom": 179, "counts_as_the_interface": true, "energy_eV": {"r2SCAN": 0.16}, "electron_barrier_shift_eV": {"r2SCAN": -0.01}}, {"relaxed_in": "r2SCAN", "place": "the third atomic layer of NiGe", "sort": "in place of Ge", "height_over_the_boundary_A": 1.4, "neighbours": "5 Ni at 2.35 to 2.59 Å", "replaces_atom": 163, "counts_as_the_interface": true, "energy_eV": {"r2SCAN": 0.11, "HSE06": 0.22}, "electron_barrier_shift_eV": {"r2SCAN": 0.0, "HSE06": -0.01}}, {"relaxed_in": "r2SCAN", "place": "the third atomic layer of NiGe", "sort": "in place of Ge", "height_over_the_boundary_A": 1.5, "neighbours": "4 Ni at 2.35 to 2.54 Å and 1 Ge at 2.62 Å", "replaces_atom": 155, "counts_as_the_interface": true, "energy_eV": {"r2SCAN": 0.17}, "electron_barrier_shift_eV": {"r2SCAN": 0.0}}, {"relaxed_in": "r2SCAN", "place": "the interior of NiGe", "sort": "in place of Ge", "height_over_the_boundary_A": 9.8, "neighbours": "6 Ni at 2.39 to 2.52 Å", "replaces_atom": 243, "counts_as_the_interface": false, "energy_eV": {"r2SCAN": 0.21, "HSE06": 0.29}}, {"relaxed_in": "r2SCAN", "place": "the interior of NiGe", "sort": "in place of Ge", "height_over_the_boundary_A": 9.8, "neighbours": "6 Ni at 2.38 to 2.53 Å", "replaces_atom": 259, "counts_as_the_interface": false, "energy_eV": {"r2SCAN": 0.22}}], "change_in_an_electrons_potential_energy": {"about": "In r²SCAN, with the dopant on that lowest site: the median over the other atoms in slices of 4 Å, against the deep atoms of Ge.", "height_over_the_boundary_A": [-29, -26, -21, -18, -14, -10, -6, -2, 2, 6, 10, 14, 17], "eV": [0.0, 0.0, 0.0, 0.0, 0.0, -0.01, -0.01, -0.02, -0.01, 0.0, 0.01, 0.01, 0.01]}, "structures": {"about": "Cartesian positions in Å, both relaxed in r²SCAN. The doped one has the lowest site at the interface, and began from PET-MAD's relaxed structure. Atoms count from 1.", "cell": [[4.013, 8.0261, 0.0], [-8.0261, 8.0261, 0.0], [0.0, 0.0, 61.3944]], "boundary_z": 37.74, "held_atoms": [1, 2, 8, 9, 15, 16, 22, 23, 29, 30, 36, 37, 43, 44, 45, 46, 47, 48, 49, 50, 51, 52, 53, 54, 198, 199, 200, 201, 214, 215, 216, 217, 230, 231, 232, 233, 246, 247, 248, 249, 262, 263, 264, 265], "clean": ["Ge -0.010 2.310 7.882", "Ge -2.016 13.998 9.213", "Ge -6.029 7.983 10.627", "Ge -0.009 12.046 12.042", "Ge -4.022 6.026 13.460", "Ge 1.998 10.033 14.879", "Ge -2.014 4.014 16.298", "Ge -0.009 6.323 7.883", "Ge -6.029 9.985 9.212", "Ge -6.029 11.995 10.627", "Ge -4.022 8.033 12.042", "Ge -4.022 10.040 13.460", "Ge -2.015 6.020 14.878", "Ge -2.014 8.026 16.297", "Ge -0.010 10.336 7.882", "Ge 1.997 5.971 9.213", "Ge 1.997 7.983 10.627", "Ge -4.022 12.046 12.042", "Ge -4.022 14.052 13.460", "Ge -2.015 10.033 14.879", "Ge -2.014 12.040 16.298", "Ge -4.023 6.323 7.883", "Ge 1.997 9.985 9.212", "Ge -2.016 3.969 10.627", "Ge 4.004 8.033 12.042", "Ge -0.009 2.014 13.460", "Ge -2.015 14.046 14.878", "Ge -6.028 8.026 16.297", "Ge -4.023 10.336 7.882", "Ge -2.016 5.972 9.213", "Ge -2.016 7.983 10.627", "Ge -0.009 4.020 12.042", "Ge -0.009 6.026 13.460", "Ge -6.028 10.033 14.879", "Ge 1.999 4.014 16.298", "Ge -4.023 14.349 7.883", "Ge -2.016 9.985 9.213", "Ge -2.016 11.995 10.627", "Ge -0.009 8.033 12.042", "Ge -0.009 10.040 13.460", "Ge 1.998 6.020 14.878", "Ge 1.999 8.026 16.297", "H -0.009 3.816 7.617", "H -0.009 1.657 6.500", "H -0.009 5.671 6.500", "H -0.009 7.829 7.618", "H -0.009 11.842 7.617", "H -0.010 9.683 6.500", "H -4.023 7.829 7.619", "H -4.023 5.671 6.500", "H -4.023 11.842 7.617", "H -4.022 9.683 6.500", "H -4.022 13.697 6.500", "H -4.022 15.855 7.619", "Ge 4.005 8.026 17.717", "Ge -0.008 2.006 19.136", "Ge -2.013 14.047 20.558", "Ge -6.026 8.028 21.979", "Ge -0.006 12.037 23.392", "Ge -4.023 6.017 24.809", "Ge 2.003 10.033 26.246", "Ge -2.017 4.018 27.666", "Ge 4.008 8.020 29.077", "Ge -0.008 4.014 17.718", "Ge -0.007 6.021 19.138", "Ge -6.027 10.032 20.555", "Ge 2.000 4.011 21.974", "Ge -4.019 8.030 23.399", "Ge -4.017 10.037 24.821", "Ge -2.018 6.011 26.226", "Ge -2.010 8.018 27.635", "Ge -0.011 4.024 29.090", "Ge -0.007 8.026 17.716", "Ge -0.007 10.032 19.135", "Ge 2.000 6.021 20.558", "Ge 2.001 8.027 21.979", "Ge -4.018 12.037 23.392", "Ge -4.019 14.041 24.811", "Ge -2.006 10.039 26.237", "Ge -2.008 12.048 27.661", "Ge -0.006 7.999 29.053", "Ge -0.008 12.040 17.718", "Ge -4.020 6.021 19.138", "Ge 1.999 10.032 20.556", "Ge -2.013 4.013 21.973", "Ge 4.007 8.028 23.401", "Ge -0.005 2.011 24.821", "Ge -2.014 14.047 26.232", "Ge -6.029 8.028 27.648", "Ge -0.009 12.045 29.094", "Ge -4.021 8.026 17.716", "Ge -4.020 10.032 19.136", "Ge -2.013 6.022 20.557", "Ge -2.012 8.028 21.979", "Ge -0.007 4.011 23.392", "Ge -0.006 6.014 24.814", "Ge -6.025 10.042 26.243", "Ge 2.004 4.020 27.674", "Ge -4.014 8.033 29.049", "Ge -4.021 12.040 17.718", "Ge -4.020 14.047 19.138", "Ge -2.013 10.031 20.554", "Ge -2.012 12.036 21.973", "Ge -0.005 8.026 23.400", "Ge -0.001 10.035 24.819", "Ge 2.002 6.010 26.231", "Ge 2.007 8.012 27.649", "Ge -4.007 12.050 29.091", "Ge -0.029 2.004 30.486", "Ge -5.980 6.053 31.944", "Ge -6.013 8.086 33.363", "Ge -0.015 12.008 34.835", "Ge -4.318 6.027 36.215", "Ge -1.775 1.861 37.879", "Ge -0.001 6.028 30.527", "Ge -6.032 10.030 31.873", "Ge -6.010 12.011 33.302", "Ge -4.066 8.114 34.875", "Ge -3.799 10.168 36.271", "Ge -2.203 6.168 37.468", "Ge -0.026 9.993 30.462", "Ge 2.022 6.033 31.941", "Ge 2.013 8.049 33.367", "Ge -3.920 12.004 34.624", "Ge -4.042 14.004 36.000", "Ge -1.210 8.295 38.191", "Ge -4.005 6.053 30.491", "Ge 1.957 10.012 31.889", "Ge -2.095 3.999 33.280", "Ge 0.011 0.078 34.796", "Ge 0.062 2.116 36.225", "Ge -2.339 13.780 37.760", "Ge -4.012 10.023 30.482", "Ge -2.023 6.055 31.944", "Ge -2.030 8.030 33.438", "Ge -0.078 3.945 34.606", "Ge -0.122 5.911 36.032", "Ge -5.926 10.801 37.437", "Ge -3.991 14.055 30.525", "Ge -2.008 9.978 31.908", "Ge -1.925 12.002 33.270", "Ge 0.029 8.058 34.825", "Ge 0.100 10.015 36.417", "Ge 1.967 5.280 37.155", "Ni 3.095 8.634 39.692", "Ni -2.247 2.904 40.124", "Ge -6.598 7.987 39.125", "Ge 0.147 2.423 40.828", "Ni -6.157 7.175 42.435", "Ni 0.615 1.540 43.161", "Ge 3.528 7.800 41.950", "Ge -1.731 2.178 43.676", "Ni -3.094 5.468 39.695", "Ni -4.514 8.011 40.343", "Ge -0.934 4.591 39.093", "Ge -2.271 7.292 40.908", "Ni -0.583 3.901 42.495", "Ni -1.793 6.332 43.163", "Ge -2.844 4.540 41.877", "Ge -4.094 7.042 43.650", "Ni -5.825 10.209 39.711", "Ni 1.047 4.676 40.367", "Ge -3.565 9.885 39.184", "Ge -4.652 12.094 40.720", "Ni -2.970 8.851 42.465", "Ni -4.157 11.220 43.079", "Ge -5.332 9.458 41.956", "Ge 1.522 3.786 43.652", "Ni -0.166 7.017 39.842", "Ni -1.299 9.533 40.287", "Ge 2.096 6.549 39.221", "Ge 0.980 8.781 40.874", "Ni 2.642 5.521 42.463", "Ni 1.432 7.948 43.144", "Ge 0.300 6.140 42.010", "Ge -0.908 8.626 43.668", "Ni -2.519 12.136 39.567", "Ni -3.809 14.332 40.331", "Ge -0.286 11.487 39.075", "Ge -5.300 5.755 40.758", "Ni 0.206 10.371 42.417", "Ni -0.932 12.802 43.074", "Ge -2.099 11.117 41.816", "Ge -3.275 13.448 43.619", "Ni -1.884 10.416 37.726", "Ni 3.061 8.699 45.282", "Ni -2.165 3.082 45.933", "Ge -6.627 8.052 44.729", "Ge 0.183 2.424 46.475", "Ni -6.181 7.171 48.081", "Ni 3.070 8.724 50.904", "Ni -2.142 3.105 51.550", "Ni 0.638 1.543 48.737", "Ge -6.627 8.059 50.345", "Ge 3.517 7.818 47.536", "Ge -1.704 2.207 49.292", "Ge 0.184 2.464 52.121", "Ni -6.194 7.193 53.686", "Ni 0.628 1.575 54.348", "Ge 3.508 7.854 53.140", "Ge -1.709 2.236 54.894", "Ni -3.357 5.512 45.270", "Ni -4.542 7.932 45.917", "Ge -1.025 4.827 44.752", "Ge -2.215 7.261 46.469", "Ni -0.576 3.951 48.074", "Ni -3.350 5.516 50.901", "Ni -4.549 7.921 51.549", "Ni -1.767 6.363 48.730", "Ge -1.012 4.848 50.339", "Ge -2.912 4.620 47.529", "Ge -4.103 7.032 49.290", "Ge -2.223 7.279 52.121", "Ni -0.576 3.983 53.686", "Ni -1.780 6.391 54.348", "Ge -2.913 4.644 53.140", "Ge -4.117 7.052 54.894", "Ni -5.758 10.323 45.279", "Ni 1.064 4.686 45.925", "Ge -3.416 9.699 44.712", "Ge -4.613 12.070 46.474", "Ni -2.968 8.778 48.080", "Ni -5.760 10.331 50.900", "Ni 1.063 4.710 51.545", "Ni -4.176 11.183 48.739", "Ge -3.416 9.666 50.344", "Ge -5.306 9.434 47.540", "Ge 1.505 3.814 49.286", "Ge -4.633 12.093 52.121", "Ni -2.984 8.799 53.686", "Ni -4.188 11.206 54.348", "Ge -5.321 9.460 53.140", "Ge 1.501 3.841 54.894", "Ni -0.138 7.110 45.266", "Ni -1.343 9.529 45.934", "Ge 2.203 6.430 44.733", "Ge 0.986 8.853 46.480", "Ni 2.644 5.560 48.079", "Ni -0.140 7.118 50.902", "Ni -1.339 9.524 51.554", "Ni 1.440 7.960 48.741", "Ge 2.201 6.451 50.345", "Ge 0.308 6.215 47.530", "Ge -0.897 8.635 49.294", "Ge 0.986 8.884 52.121", "Ni 2.635 5.588 53.686", "Ni 1.431 7.996 54.348", "Ge 0.297 6.249 53.140", "Ge -0.906 8.657 54.894", "Ni -2.541 11.950 45.259", "Ni -3.741 14.330 45.918", "Ge -0.218 11.276 44.697", "Ge -5.419 5.657 46.475", "Ni 0.235 10.379 48.083", "Ni -2.546 11.936 50.901", "Ni -3.749 14.340 51.548", "Ni -0.966 12.791 48.741", "Ge -0.207 11.271 50.343", "Ge -2.100 11.050 47.533", "Ge -3.305 13.451 49.292", "Ge -5.433 5.674 52.121", "Ni 0.227 10.404 53.686", "Ni -0.977 12.812 54.348", "Ge -2.110 11.065 53.140", "Ge -3.314 13.473 54.894"], "doped": ["Ge -0.010 2.310 7.914", "Ge -2.016 13.998 9.245", "Ge -6.020 7.984 10.658", "Ge 0.001 12.051 12.073", "Ge -4.005 6.032 13.490", "Ge 2.017 10.042 14.909", "Ge -1.989 4.023 16.327", "Ge -0.009 6.323 7.915", "Ge -6.029 9.985 9.244", "Ge -6.020 11.996 10.658", "Ge -4.012 8.038 12.073", "Ge -4.005 10.045 13.490", "Ge -1.996 6.028 14.908", "Ge -1.989 8.036 16.326", "Ge -0.010 10.336 7.914", "Ge 1.997 5.972 9.245", "Ge 2.006 7.984 10.658", "Ge -4.012 12.051 12.073", "Ge -4.005 14.058 13.490", "Ge -1.996 10.042 14.909", "Ge -1.989 12.049 16.327", "Ge -4.023 6.323 7.915", "Ge 1.997 9.985 9.244", "Ge -2.007 3.970 10.658", "Ge 4.015 8.038 12.073", "Ge 0.008 2.019 13.490", "Ge -1.996 14.054 14.908", "Ge -6.003 8.036 16.326", "Ge -4.023 10.336 7.914", "Ge -2.016 5.972 9.245", "Ge -2.007 7.984 10.658", "Ge 0.001 4.024 12.073", "Ge 0.008 6.032 13.490", "Ge -6.009 10.042 14.909", "Ge 2.024 4.023 16.327", "Ge -4.023 14.349 7.915", "Ge -2.016 9.985 9.244", "Ge -2.007 11.996 10.658", "Ge 0.001 8.038 12.073", "Ge 0.008 10.045 13.490", "Ge 2.017 6.028 14.908", "Ge 2.024 8.036 16.326", "H -0.009 3.816 7.649", "H -0.009 1.657 6.532", "H -0.009 5.671 6.532", "H -0.009 7.829 7.650", "H -0.009 11.842 7.649", "H -0.010 9.683 6.532", "H -4.023 7.829 7.650", "H -4.023 5.671 6.532", "H -4.023 11.842 7.649", "H -4.022 9.683 6.532", "H -4.022 13.697 6.532", "H -4.022 15.855 7.651", "Ge 4.033 8.039 17.745", "Ge 0.026 2.020 19.164", "Ge -1.977 14.063 20.585", "Ge -5.984 8.045 22.004", "Ge 0.038 12.057 23.417", "Ge -3.972 6.038 24.834", "Ge 2.055 10.057 26.268", "Ge -1.957 4.040 27.690", "Ge 4.069 8.047 29.098", "Ge 0.020 4.026 17.746", "Ge 0.027 6.035 19.165", "Ge -5.991 10.048 20.582", "Ge 2.043 4.029 22.000", "Ge -3.975 8.049 23.424", "Ge -3.967 10.058 24.844", "Ge -1.964 6.033 26.249", "Ge -1.951 8.042 27.654", "Ge 0.053 4.050 29.112", "Ge 0.020 8.039 17.744", "Ge 0.027 10.046 19.163", "Ge 2.036 6.037 20.584", "Ge 2.042 8.045 22.005", "Ge -3.974 12.058 23.418", "Ge -3.967 14.064 24.836", "Ge -1.955 10.064 26.260", "Ge -1.949 12.073 27.684", "Ge 0.052 8.028 29.072", "Ge 0.020 12.053 17.746", "Ge -3.986 6.035 19.165", "Ge 2.035 10.048 20.582", "Ge -1.971 4.030 21.999", "Ge 4.051 8.049 23.425", "Ge 0.045 2.032 24.845", "Ge -1.960 14.072 26.257", "Ge -5.968 8.056 27.673", "Ge 0.051 12.072 29.116", "Ge -3.994 8.039 17.744", "Ge -3.987 10.045 19.163", "Ge -1.977 6.038 20.584", "Ge -1.970 8.045 22.004", "Ge 0.038 4.031 23.417", "Ge 0.045 6.034 24.838", "Ge -5.973 10.066 26.266", "Ge 2.064 4.045 27.695", "Ge -3.948 8.062 29.071", "Ge -3.993 12.052 17.746", "Ge -3.986 14.060 19.165", "Ge -1.977 10.047 20.581", "Ge -1.971 12.054 21.999", "Ge 0.038 8.046 23.425", "Ge 0.049 10.057 24.842", "Ge 2.056 6.035 26.254", "Ge 2.065 8.037 27.671", "Ge -3.947 12.077 29.114", "Ge 0.046 2.031 30.508", "Ge -5.914 6.081 31.963", "Ge -5.933 8.102 33.393", "Ge 0.085 12.070 34.883", "Ge -4.176 6.076 36.341", "Ge -1.751 1.875 37.885", "Ge 0.061 6.057 30.543", "Ge -5.951 10.045 31.893", "Ge -5.930 12.033 33.302", "Ge -3.985 8.126 34.914", "Ge -3.766 10.200 36.267", "Ge -1.936 6.094 37.484", "Ge 0.041 10.021 30.483", "Ge 2.081 6.065 31.957", "Ge 2.086 8.089 33.377", "Ge -3.851 12.041 34.634", "Ge -3.950 14.034 36.018", "Ga -1.313 8.367 38.175", "Ge -3.940 6.083 30.511", "Ge 2.030 10.049 31.901", "Ge -2.023 4.036 33.295", "Ge 0.080 0.104 34.809", "Ge 0.103 2.140 36.234", "Ge -2.273 13.771 37.799", "Ge -3.933 10.054 30.506", "Ge -1.956 6.090 31.961", "Ge -1.959 8.063 33.460", "Ge 0.005 3.961 34.597", "Ge 0.036 5.954 35.971", "Ge -5.890 10.828 37.450", "Ge -3.929 14.085 30.546", "Ge -1.930 10.020 31.943", "Ge -1.836 12.050 33.311", "Ge 0.106 8.129 34.834", "Ge 0.107 10.088 36.439", "Ge 2.064 5.304 37.161", "Ni 3.037 8.591 39.694", "Ni -2.270 2.870 40.186", "Ge -6.642 8.000 39.146", "Ge 0.130 2.357 40.838", "Ni -6.183 7.175 42.441", "Ni 0.590 1.520 43.169", "Ge 3.502 7.784 41.954", "Ge -1.768 2.148 43.669", "Ni -3.074 5.450 39.700", "Ni -4.543 8.029 40.331", "Ge -0.927 4.441 39.065", "Ge -2.330 7.318 40.906", "Ni -0.622 3.857 42.478", "Ni -1.824 6.323 43.149", "Ge -2.876 4.518 41.893", "Ge -4.119 7.044 43.659", "Ni -5.827 10.219 39.719", "Ni 1.008 4.621 40.383", "Ge -3.578 9.927 39.172", "Ge -4.671 12.092 40.728", "Ni -2.994 8.857 42.476", "Ni -4.187 11.215 43.091", "Ge -5.355 9.454 41.964", "Ge 1.484 3.767 43.650", "Ni -0.331 6.862 39.790", "Ni -1.327 9.545 40.304", "Ge 2.051 6.489 39.275", "Ge 0.884 8.702 40.800", "Ni 2.604 5.507 42.464", "Ni 1.390 7.917 43.103", "Ge 0.258 6.105 41.993", "Ge -0.932 8.609 43.667", "Ni -2.525 12.145 39.602", "Ni -3.823 14.324 40.343", "Ge -0.290 11.476 39.138", "Ge -5.296 5.767 40.773", "Ni 0.187 10.327 42.402", "Ni -0.951 12.803 43.083", "Ge -2.123 11.120 41.842", "Ge -3.304 13.443 43.619", "Ni -1.881 10.510 37.725", "Ni 3.035 8.681 45.276", "Ni -2.187 3.066 45.927", "Ge -6.647 8.039 44.738", "Ge 0.157 2.412 46.473", "Ni -6.196 7.165 48.078", "Ni 3.059 8.717 50.903", "Ni -2.151 3.100 51.549", "Ni 0.620 1.534 48.736", "Ge -6.637 8.054 50.345", "Ge 3.499 7.808 47.537", "Ge -1.720 2.198 49.292", "Ge 0.174 2.458 52.121", "Ni -6.194 7.193 53.686", "Ni 0.628 1.575 54.348", "Ge 3.508 7.854 53.140", "Ge -1.709 2.236 54.894", "Ni -3.379 5.502 45.267", "Ni -4.564 7.923 45.923", "Ge -1.053 4.811 44.738", "Ge -2.236 7.249 46.471", "Ni -0.594 3.941 48.073", "Ni -3.359 5.511 50.900", "Ni -4.557 7.918 51.547", "Ni -1.783 6.353 48.729", "Ge -1.022 4.842 50.339", "Ge -2.928 4.609 47.524", "Ge -4.117 7.025 49.290", "Ge -2.231 7.275 52.121", "Ni -0.576 3.983 53.686", "Ni -1.780 6.391 54.348", "Ge -2.913 4.644 53.140", "Ge -4.117 7.052 54.894", "Ni -5.784 10.313 45.285", "Ni 1.038 4.676 45.916", "Ge -3.441 9.694 44.723", "Ge -4.638 12.061 46.473", "Ni -2.983 8.771 48.079", "Ni -5.770 10.326 50.900", "Ni 1.055 4.704 51.545", "Ni -4.190 11.177 48.739", "Ge -3.425 9.663 50.344", "Ge -5.324 9.429 47.544", "Ge 1.489 3.805 49.286", "Ge -4.640 12.090 52.120", "Ni -2.984 8.799 53.686", "Ni -4.188 11.206 54.348", "Ge -5.321 9.460 53.140", "Ge 1.501 3.841 54.894", "Ni -0.163 7.093 45.264", "Ni -1.361 9.519 45.931", "Ge 2.172 6.422 44.725", "Ge 0.964 8.836 46.481", "Ni 2.626 5.551 48.078", "Ni -0.149 7.113 50.901", "Ni -1.347 9.521 51.553", "Ni 1.423 7.950 48.743", "Ge 2.192 6.443 50.347", "Ge 0.290 6.204 47.529", "Ge -0.912 8.626 49.293", "Ge 0.977 8.879 52.122", "Ni 2.635 5.588 53.686", "Ni 1.431 7.996 54.348", "Ge 0.297 6.249 53.140", "Ge -0.906 8.657 54.894", "Ni -2.564 11.944 45.262", "Ni -3.768 14.319 45.915", "Ge -0.237 11.261 44.687", "Ge -5.440 5.647 46.476", "Ni 0.219 10.370 48.080", "Ni -2.554 11.931 50.900", "Ni -3.756 14.336 51.547", "Ni -0.979 12.784 48.741", "Ge -0.216 11.265 50.342", "Ge -2.116 11.043 47.532", "Ge -3.319 13.444 49.291", "Ge -5.441 5.670 52.121", "Ni 0.227 10.404 53.686", "Ni -0.977 12.812 54.348", "Ge -2.110 11.065 53.140", "Ge -3.314 13.473 54.894"]}, "notes_on_the_results": {"warnings": ["In r²SCAN the Fermi level of the clean and doped cells lies at or past a band edge of Ge. Carriers then limit the shift, which depends on the method's gap and the slab's thickness.", "In HSE06 the Fermi level of the clean and doped cells lies at or past a band edge of Ge. Carriers then limit the shift, which depends on the method's gap and the slab's thickness."]}, "run_times": ["r²SCAN relaxation in our DFT code, 30 runs (265 to 266 atoms): 659 to 1,806 s each on 32 vCPUs (AMD EPYC).", "search of the dopant's sites with the learned potential PET-MAD (265 atoms): 1,071 s on 16 vCPUs (Intel Xeon).", "r²SCAN single point in our DFT code, 14 runs (2 to 265 atoms): 5 to 703 s each on 16 vCPUs (AMD EPYC).", "r²SCAN single point in our DFT code, 3 runs (265 atoms): 443 to 837 s each on 32 vCPUs (AMD EPYC).", "run in our DFT code that needed a larger machine, 11 runs (265 atoms): 944 to 1,369 s each on 32 vCPUs (AMD EPYC).", "r²SCAN single point in our DFT code, 11 runs (265 atoms): 763 to 1,752 s each on 60 vCPUs (AMD EPYC, Intel Xeon).", "HSE06 single point in our DFT code, 12 runs (265 atoms): 549 to 1,645 s each on 60 vCPUs (AMD EPYC, Intel Xeon).", "r²SCAN band edges of a bulk crystal in our DFT code, 2 runs (2 atoms): 6 to 7 s each on 16 vCPUs (AMD EPYC).", "HSE06 band edges of a bulk crystal in our DFT code (2 atoms): 9 s on 16 vCPUs (AMD EPYC)."]}